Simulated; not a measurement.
{"formula": "Ba3ZnNb2O9", "space_group": "P-3m1", "property": "point defect", "of": {"defect": "La on Ba's site", "site": ["Ba", "1a", 0, 0, 0]}, "method": {"name": "r²SCAN supercell at one k-point, searched from several starting structures in PBEsol, relaxed in VASP, given its energies by single points in our DFT code, corrected for its size, and set against HSE06's band edges", "program": "VASP 6.6.1 for the supercells' structures, with our DFT code for their energies, our DFT code for the band edges and the permittivity, and pydefect 0.10.1 for the correction", "known_error": "Twenty donors' levels were 0.15 eV from measured ones on average, but the seven deeper than 0.1 eV were 0.4 off and the worst 1.4; formation energies were 0.5 eV off for Schottky and Frenkel pairs, nearly all in halides, and a like calculation of neutral oxygen vacancies was 0.8 eV off. All those tests but the oxygen vacancies' had VASP's energies for the supercells, and not our DFT code's. The cells weren't relaxed again in our DFT code, which would usually change the energies only slightly."}, "notes": ["Charges from +1 to −1 were calculated, in a supercell of 90 atoms whose images lie 10.0 Å apart. There, at one mean-value k-point, away from Γ, VASP relaxed twelve defect structures with PBEsol, and then, with r²SCAN, the best at each charge that the defect held. A relaxation stops, often at its first step in the second functional, once it is predicted to gain under 4 meV more in the first or 8 meV in the second, and that gain is counted. One that runs out of steps may have up to 50 meV left. The size correction (after Kumagai and Oba) uses a static permittivity of 36 to 60 by axis. Of two sites it is on the one that is lowest at a charge of +1, by 0.09 eV in PBEsol. Its other charges were started only there, and on another site its levels may differ.", "Only the nearest neighbours are listed, so longer bonds may be left out. In such a compound of Nb, HSE06's gap may be too wide as well as too narrow, and the levels' depths err with it. The edges' error also passes into the formation energies of charged states, and of those with a shallow or localised carrier.", "The remaining notes are on the crystal's structure and ground state.", "In a wide-gap oxide of Ti, V, Nb, Ta, Mo or W, the gap in r²SCAN is typically 0 to 15% below the measured edge of absorption, by our tests."], "caution": "Some of these results are doubtful; see the notes after them.", "structure": {"cell": {"a": 5.789, "c": 7.11}, "sites": [["Ba", "1a", 0, 0, 0], ["Ba", "2d", "1/3", "2/3", 0.3352], ["Zn", "1b", 0, 0, 0.5], ["Nb", "2d", "1/3", "2/3", 0.8227], ["O", "3e", 0.5, 0, 0], ["O", "6i", 0.1722, 0.8278, 0.6757]], "relaxed_in": "r²SCAN", "starting_structure": "a calculated one from the Materials Project"}, "values": {"host_band_gap_eV": 4.35, "stable_charges": [1, 0], "further_charges_may_be_stable": true, "transition_levels": [{"charges": "+1/0", "above_valence_band_eV": null, "below_conduction_band_eV": null}], "formation_energy_with_fermi_level_at_valence_band_top_eV": {"+1": -2.93, "0": null}, "formation_energy_with_fermi_level_in_mid_gap_eV": -0.76, "growth_for_these_energies": {"favours_the_defect": "most", "chemical_potentials_from_elements_at_0_K_eV": {"La": -4.23, "Ba": -3.05}, "in_equilibrium_with": ["elemental Zn", "solid Ba₈ZnNb₆O₂₄ (structure by analogy)", "solid LaNbO₄ from the Materials Project", "solid La₃NbO₇ from the Materials Project"]}, "unpaired_electrons": {"+1": 0, "0": 1}}, "ground_state": {"method": "r²SCAN", "program": "our DFT code", "energy_above_hull_meV_per_atom": 0, "magnetic_order": "none"}, "notes_on_the_results": {"notes": ["Aligned by the mean electrostatic potential, HSE06's valence-band top lies 0.75 eV below r²SCAN's, and its conduction-band bottom 0.31 eV above r²SCAN's, whose gap is 3.29 eV with the supercell's settings. Unless it is said below, a deep level stays put while those edges move, so its depth changes by that edge's shift.", "The formation energies and levels are from single points in our DFT code with r²SCAN, at the same k-point, on the structures that VASP relaxed: the perfect cell's and the defect's at charges of +1 and 0, and also as the trapped electron distorts it. The elements' energies are our DFT code's too, as the chemical potentials are. The structures, the spins, the orbitals that decide which states count and the relaxation that follows a capture are VASP's. So are r²SCAN's own gap and band edges above.", "It isn't known whether the defect can turn negative.", "At a charge of +1, it has 12 O at 2.56 to 3.03 Å, where Ba had 12 O at 2.89 Å. At a charge of 0 the defect has the localised electron. 26% of its orbital is on one Nb, with 48% in all on four more Nb, up to 5.8 Å away. The first Nb's 6 bonds to O, of 1.94 to 2.13 Å, change by between −0.02 and +0.04 Å. Farther out, one La at 3.66 Å moves most, by 0.25 Å.", "The following capture's numbers are only for information, and aren't settled, since the energy of one of its two charges isn't. At a charge of 0 the defect can capture a hole from the valence-band top, which frees 4.12 eV. The atoms then move, by 3.4 amu^½ Å in mass-weighted distance, and give 0.60 eV to phonons, so the emission peaks at 3.52 eV. Of that relaxation, 0.33 eV is the correction for the cell's size, mostly for the ions' polarisation beyond it. The motion and its forces are only those within the cell. By the forces that set off that motion, the phonons' mean energy is 74 meV, and so the Huang–Rhys factor is 8.1. That makes the band 0.49 eV wide at half its height in the cold, and 0.52 eV at 300 K. The two states' parabolas cross 5.2 eV up, which is the classical barrier to capture without light. Any error in HSE06's gap passes into these energies.", "Where La has a partly filled d or f shell, its levels are less sure, since r²SCAN misplaces such a shell. At a charge of −1 the extra electrons spread widely from each of the search's usual starting structures that settled in PBEsol, whose conduction band lies too low. So four distorted starting structures were relaxed again at a k-point where that band lies 0.12 eV higher. None gave a settled structure with those electrons localised in the gap. A DX centre isn't ruled out.", "At a charge of 0 the electron is loosely trapped. In our tests such ones came out up to 1.1 eV deeper than in HSE06, so that charge's energy and levels aren't settled.", "These numbers aren't settled, and are only for information. With the Fermi level at the valence-band top, the formation energy came out at 1.19 eV at a charge of 0. A localised carrier's energy is from an orbital of the distorted cell without it, and moves with its band edge from r²SCAN to HSE06. Counted from the valence-band top, the runs put the level (+1/0) at 4.12 eV.", "O₂ is taken as no richer than at 1000 K and 1 bar, and all else is at 0 K. With the Fermi level less than 2.93 eV above the valence-band top its energy is below zero, so it would form until it had pushed the Fermi level back."]}, "run_times": {"this_property": ["Our DFT code, r²SCAN single point (15 atoms, 4×4×4 k-mesh): 7 s on 4 vCPUs (AMD EPYC).", "Our DFT code, HSE06 single point with band energies (15 atoms, 36 k-points, bands at 2 k-points): 39 s on 16 vCPUs (AMD EPYC).", "Our DFT code, r²SCAN single point with band energies (15 atoms, 100 k-points, bands at 4 k-points): 12 s on 4 vCPUs (AMD EPYC).", "Our DFT code, r²SCAN DFPT Γ-point phonons, permittivity and Born charges with their ground state (15 atoms, 4×4×4 k-mesh, further k-points of its own for the field's response): 24 s on 16 vCPUs (AMD EPYC).", "pydefect, finite-size charge corrections, 20 runs: 2 to 4 s each on 4 vCPUs, summing to 56 s.", "Our DFT code, r²SCAN single point, 4 runs (90 atoms, 1 k-point): from 29 s (charged cell) to 92 s on 4 vCPUs (Intel Xeon), summing to 3.9 min.", "Our DFT code, r²SCAN single point with band energies (15 atoms, 100 k-points, bands at 16 k-points): 11 s on 4 vCPUs (Intel Xeon).", "Its runs, timed or not, include those on the perfect crystal, and any on an element, but not those behind its hull of competing phases."]}}